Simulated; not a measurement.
{"material": "amorphous Al₈₂Si₁₈ oxynitride with 50% N", "nominal_atomic_percent": {"Al": 36.09, "N": 27.99, "O": 27.99, "Si": 7.92}, "how_its_cells_were_made": "The learned potential PET-MAD-S 1.6 cooled 6 melts of about 100 atoms (starting temperature 3600 to 4400 K) at 79 to 96 K/ps, with its pressure corrected to DFT's, to 45% of their starting temperature, and then to 300 K in a few ps. VASP, in r²SCAN+rVV10 without spin, then relaxed each glass's atoms and volume at 0 K. Springs kept the hot anions from pairing. So fast a quench leaves more disorder than a real glass has, and the composition may really crystallise or unmix.", "cells": 6, "density": {"method": "The volume that VASP's r²SCAN+rVV10 gave after the learned potential's quench.", "known_error": "It was 4% from the measured density (root mean square) in 45 oxide glasses and dense films.", "g_per_cm3": 3.11}, "thermal_conductivity": {"method": "Calculated by the harmonic theory of Allen and Feldman, in r²SCAN+rVV10 without spin, by our plane-wave PAW DFT code. That relaxed each cell's atoms again at its volume, to 0.003 eV/Å, and found its force constants by perturbation theory, at 500 eV and Γ. They were interpolated to 4×4×4 wavevectors, with the long-ranged forces of the Born charges. A mode's diffusivity sums its couplings to the others by the heat flux, and we gave that sum's delta function a Gaussian's standard deviation of 1.6 meV, which is four spacings of the lower half of the modes. The modes have Bose–Einstein statistics, and the structure is frozen at every temperature. Anharmonicity, the long free paths of sound waves, any electrons' heat and a film's interfaces are left out.", "known_error": "It usually reads low, and it failed its check on films. For about 55 bulk oxide glasses at room temperature, it gave a median 0.8 of the measured value, and 0.65 to 1.1 for eight in ten. About a quarter of those were measured as diffusivities, which we multiplied by our own heat capacities. For 19 oxide and nitride films the median was 0.8 too, but that range was 0.5 to 1.6, and it predicted the changes between one laboratory's films no better than assuming none. In–Zn and In–Ga–Zn oxides read 0.45 to 0.75, and no oxide of Hf or Zr could be checked. Other temperatures are nearly unchecked, and the cold values can be much lower still, as Si₃N₄'s was at 100 K.", "numerical_tests": "In tests on three to fourteen oxide cells each, other k-points, a higher cutoff or HSE06 moved the value at 300 K by under 2%. Twice the atoms moved Al₂O₃'s by 2%, and SiO₂'s by −1 ± 8%. VASP's force constants, with our own sum, agreed within 3% in two cells.", "cautions": ["Some of these results are doubtful; see the notes after them."], "at_300_k_w_per_m_k": 1.5, "its_standard_error_over_the_cells": 0.02, "by_cell_at_300_k_w_per_m_k": {"1": 1.48, "2": 1.57, "3": 1.5, "4": 1.45, "5": 1.51, "6": 1.5}, "thermal_diffusivity_at_300_k_mm2_per_s": 0.639, "by_temperature_w_per_m_k": {"100 K": 0.558, "150 K": 0.902, "200 K": 1.17, "250 K": 1.36, "300 K": 1.5, "400 K": 1.69, "500 K": 1.8, "600 K": 1.86}, "notes_on_the_results": {"cautions": ["In cell 4, some interpolated modes away from Γ are imaginary, and are left out.", "In cells 1, 2, 3, 4 and 6, halving or doubling the Gaussian changes the value at 100 K by 12 to 18%."]}}, "minimum_thermal_conductivity": {"method": "Cahill and Pohl's formula, for comparison, with the speeds of sound from Voigt's averages of VASP's r²SCAN+rVV10 elastic constants. For those a learned potential proposed how the ions follow a strain.", "known_error": "For about 75 oxides and nitrides, the value at 300 K was a median 1.0 times the measured one, and 0.7 to 1.6 for eight in ten. Such cells' Young's moduli average about a fifth under the measured ones, so the speeds are probably a tenth low.", "longitudinal_and_transverse_speeds_km_per_s": [8.94, 5.01], "at_300_k_w_per_m_k": 1.5, "at_high_temperature_w_per_m_k": 2.1}, "thermodynamics": {"method": "Our harmonic sums over the same r²SCAN+rVV10 modes of our DFT code, at constant volume.", "known_error": "They weren't checked against measurements. They leave out anharmonicity, expansion, the glass transition and the configurational entropy.", "heat_capacity_j_per_g_k": {"100 K": 0.198, "150 K": 0.367, "200 K": 0.522, "250 K": 0.652, "300 K": 0.758, "400 K": 0.907, "500 K": 0.999, "600 K": 1.06}, "vibrational_entropy_at_300_k_j_per_k_and_mole_of_atoms": 12.1, "zero_point_energy_mev_per_atom": 96.1}, "vibrations": {"method": "Our sums over the same harmonic r²SCAN+rVV10 modes and Allen–Feldman diffusivities of our DFT code, with the cells pooled. A participation ratio is 1 where all atoms share a mode's energy equally.", "known_error": "They weren't checked against measurements. In four cells of various glasses, VASP's wavenumbers agreed within about 5 cm⁻¹ (root mean square). So small a cell describes the lowest band poorly, and overstates a localised mode's participation ratio.", "columns": ["per cent of the modes", "their mean diffusivity in mm²/s", "per cent of the conductivity at 300 K", "their mean participation ratio at Γ", "per cent of the infrared intensity at Γ, by the Born charges of every cell"], "by_wavenumber_per_cm": {"0 to 100": [1.4, 2.034, 7.3, 0.2, 0.3], "100 to 200": [8.9, 0.923, 19.9, 0.46, 1.7], "200 to 300": [14.0, 0.763, 24.0, 0.47, 3.5], "300 to 400": [14.4, 0.702, 20.3, 0.47, 5.8], "400 to 500": [11.9, 0.579, 12.0, 0.47, 8.1], "500 to 600": [11.5, 0.437, 7.4, 0.43, 12.4], "600 to 700": [11.8, 0.311, 4.4, 0.35, 23.8], "700 to 800": [10.1, 0.25, 2.4, 0.27, 19.6], "800 to 900": [7.6, 0.248, 1.4, 0.22, 11.7], "900 to 1000": [5.3, 0.233, 0.7, 0.14, 7.4], "1000 to 1100": [2.4, 0.159, 0.2, 0.05, 4.0], "1100 to 1200": [0.6, 0.074, 0.0, 0.03, 1.4], "1200 to 1300": [0.1, 0.046, 0.0, 0.02, 0.2]}}, "dielectric_response": {"method": "Perturbation theory in r²SCAN+rVV10 by our DFT code, on a shifted 2×2×2 mesh, with the ions' part from the harmonic modes at Γ. One soft mode can dominate that part in a cell, so these are medians over every cell.", "known_error": "These weren't themselves checked against measurements. In 356 oxide cells both constants were a median 2% above those of a method in VASP, whose static constant erred by about 25% against measured oxides. That one was 1.6 to 1.8 times too high for five of nine films with much La or Zr, and only 0.4 to 0.6 of the four highest measured constants, those of Nb₂O₅, SrTa₂O₆, LaLuO₃ and a bismuth borate.", "electronic_dielectric_constant": 3.51, "static_dielectric_constant": 10.1, "mean_born_charges_e": {"Al": 2.72, "N": -2.34, "O": -2.03, "Si": 3.07}}, "run_times": ["r²SCAN+rVV10 relaxation, perturbation theory with a field and Allen–Feldman sums in our DFT code, 6 runs (100 atoms): 241 to 605 s each on 16 vCPUs (AMD EPYC)."]}